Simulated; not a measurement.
{"formula": "Ti5NbRu6", "space_group": "Immm", "property": "electric field gradients and quadrupole couplings", "method": {"name": "r²SCAN", "program": "dft", "known_error": "In our tests on 74 crystals, 83 quadrupole couplings of various elements lay typically 10% from the measured ones, and within 25% four times in five, though small ones can be far off."}, "caution": "Some of these results are doubtful; see the notes after them.", "values": {"sites": null}, "structure": {"cell": {"a": 4.358, "b": 6.164, "c": 13.073}, "sites": [["Ti", "2a", 0, 0, 0], ["Ti", "4i", 0, 0, 0.3318], ["Ti", "4j", 0.5, 0, 0.1671], ["Nb", "2d", 0.5, 0, 0.5], ["Ru", "4h", 0, 0.2528, 0.5], ["Ru", "8l", 0, 0.2487, 0.1674]], "relaxed_in": "r²SCAN", "starting_structure": "a calculated one from the Alexandria database"}, "ground_state": {"method": "r²SCAN", "program": "dft", "energy_above_hull_meV_per_atom": 3, "magnetic_order": "none"}, "notes_on_the_results": {"notes": ["The gradients are for atoms at rest. Vzz is the tensor's principal value of largest size, in 10²¹ V/m², and η its asymmetry. C_Q is the size of eQVzz/h, for ⁹³Nb, which has spin 9/2 and Q = −320 mb (Stone, IAEA, INDC(NDS)-0833, 2021). A site's number counts its element's sites in the structure's order. None is given as a value, since a gradient at Nb didn't settle.", "The gradient at Nb didn't settle, since its Vzz of about −0.14 changes by 0.11 on a coarser mesh of k-points.", "Vzz at other sites: Ti1 −0.54, Ti2 +0.28, Ti3 +0.03, Ru1 −0.53, Ru2 +0.57. Vzz at Ti3 is unsure, since it changes much with the k-points.", "At another element's site that isn't called unsure, a coarser mesh of k-points may change the gradient by up to a quarter, or by 0.04 × 10²¹ V/m² where it is small."]}, "run_times": {"this_property": ["r²SCAN single point with electric field gradients (12 atoms, 1,125 k-points): 17 s on 16 vCPUs (AMD EPYC).", "r²SCAN single point with electric field gradients (12 atoms, 480 k-points): 30 s on 4 vCPUs (AMD EPYC).", "Together these used 6.5 vCPU-minutes."]}}